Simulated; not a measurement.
{"formula": "Sc2AlF9", "space_group": "P-3m1", "property": "electronic permittivity and Born charges", "method": {"name": "HSE06 perturbation theory, with the ions held, on the structure from r²SCAN", "program": "dft", "known_error": "In our tests of HSE06 on 19 crystals without moments, the electronic permittivity was typically 2% from the measured one, and at worst 35% too low."}, "notes": ["The indices and the reflectance, at normal incidence, hold well below the gap and above the vibrations, and the polarisability is by Clausius and Mossotti's relation. A single permittivity is a mean over directions, and the single index and the reflectance follow from the mean electronic permittivity. The principal indices are listed lowest first, and the birefringence is their spread.", "Tensors have x along a and y in the plane of a and b, and a Born tensor is that of the atom at its site's listed position, with a row for each direction of the field. An element's sites are numbered in the structure's order.", "The structure's stability wasn't tested in HSE06.", "The remaining notes are on the crystal's structure and ground state.", "The gap of a halide in r²SCAN is typically 25 to 35% too narrow, by our tests."], "values": {"electronic_permittivity": 1.96, "refractive_index": 1.4, "principal_refractive_indices": [1.401, 1.401, 1.403], "birefringence": 0.001, "reflectance_below_the_gap": 0.028, "electronic_polarisability_Å3_per_formula_unit": 10.2, "electronic_permittivity_tensor": [[1.96, 0, 0], [0, 1.96, 0], [0, 0, 1.97]], "born_charges_e": [{"site": "Sc", "mean": 3.67}, {"site": "Al", "mean": 3.28, "tensor": [[3.26, 0, 0], [0, 3.26, 0], [0, 0, 3.32]]}, {"site": "F1", "mean": -1.24, "tensor": [[-0.65, 0, 0], [0, -1.82, -0.92], [0, -0.78, -1.25]]}, {"site": "F2", "mean": -1.15, "tensor": [[-1.37, 0.38, -0.51], [0.38, -0.93, 0.3], [-0.56, 0.33, -1.15]]}]}, "structure": {"cell": {"a": 5.486, "c": 6.748}, "sites": [["Sc", "2d", "1/3", "2/3", 0.3188], ["Al", "1a", 0, 0, 0], ["F", "3f", 0.5, 0, 0.5], ["F", "6i", 0.1561, 0.8439, 0.1531]], "relaxed_in": "r²SCAN", "starting_structure": "a calculated one, made by putting other elements into a structure from the Materials Project or the Crystallography Open Database and relaxing it with the learned potential PET-OMat"}, "ground_state": {"method": "r²SCAN", "program": "dft", "energy_above_hull_meV_per_atom": 6, "magnetic_order": "none"}, "run_times": {"this_property": ["HSE06 single point (12 atoms, 18 k-points): 18 s on 16 vCPUs (Intel Xeon).", "HSE06 DFPT permittivity and Born charges with their ground state (12 atoms, 18 k-points, further k-points of its own for the field's response): 18 s on 16 vCPUs (Intel Xeon).", "Together these used 9.6 vCPU-minutes."]}}